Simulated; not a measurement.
{"formula": "TiV3W2", "space_group": "P-3m1", "property": "plasma frequency and Fermi velocity", "method": {"name": "r²SCAN", "program": "The DFT code and BoltzTraP2 26.3.1", "known_error": "In our tests on 28 metals, its plasma frequencies missed the measured ones by 13% in the median and were mostly too high, most of all in the magnets Fe and FeSn, at 1.7 and 2.6 times the measured."}, "notes": ["BoltzTraP2 interpolated the bands from 348 irreducible k-points. The sums over the Fermi surface are at 300 K, without spin–orbit coupling. The plasma frequency is Drude's, unscreened. All electrons are taken to have one mean free path λ, which isn't calculated. Correlations that make electrons heavier are left out."], "values": {"plasma_frequency_eV": 2.74, "rms_fermi_velocity_1e5_m_per_s": 2.84, "resistivity_times_mean_free_path_1e-16_ohm_m2": 20.5, "lowest_plasma_frequency_eV": 2.18, "highest_plasma_frequency_eV": 2.99, "resistivity_times_mean_free_path_along_best_axis_1e-16_ohm_m2": 18.0, "resistivity_times_mean_free_path_along_worst_axis_1e-16_ohm_m2": 28.4}, "structure": {"cell": {"a": 5.074, "c": 8.033}, "sites": [["Ti", "2d", "1/3", "2/3", 0.0646], ["V", "6i", 0.1722, 0.8278, 0.7468], ["W", "1a", 0, 0, 0], ["W", "1b", 0, 0, 0.5], ["W", "2d", "1/3", "2/3", 0.441]], "relaxed_in": "r²SCAN", "starting_structure": "a calculated one from the Alexandria database"}, "ground_state": {"method": "r²SCAN", "program": "dft", "energy_above_hull_meV_per_atom": 68, "magnetic_order": "none"}, "notes_on_the_results": {"notes": ["The plasma frequency is 2.99 eV in the ab plane and 2.18 along c, with a root mean square of 2.74. On their own k-mesh, these sums have 0.53 states per eV and atom at the Fermi level.", "The resistivity times λ is 18.0 × 10⁻¹⁶ Ω m² in the ab plane and 28.4 along c, with a harmonic mean of 20.5."]}, "run_times": {"this_property": ["r²SCAN single point with band energies (12 atoms, 288 k-points, bands at 54 k-points): 50 s on 4 vCPUs (Intel Xeon).", "r²SCAN single point with band energies, 4 runs (12 atoms, 288 k-points): from 16 s (bands at 348 k-points) to 27 s (bands at 320 k-points) on 16 vCPUs, summing to 82 s.", "BoltzTraP2, band interpolation and Boltzmann transport, 3 runs (12 atoms, 9 bands): from 4 s (54 irreducible k-points) to 5 s (348 irreducible k-points) on 4 vCPUs (AMD EPYC), summing to 13 s.", "Together these used 26 vCPU-minutes."]}}